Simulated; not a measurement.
{"formula": "AuGaS2", "space_group": "R-3m", "property": "spin–orbit splittings at the band edges", "method": {"name": "r²SCAN with spin–orbit coupling", "program": "dft", "known_error": "In our tests on 11 semiconductors with no atom heavier than tellurium, r²SCAN's split-off energies were typically 5% under the measured ones (in Carrier and Wei, arXiv:cond-mat/0403409), while its gaps are usually too narrow, and its spin splittings have had only one test against measurement (Sakano et al., arXiv:1205.3005)."}, "notes": ["The bands, and so the gap, were made self-consistent with spin–orbit coupling, with no atom moved.", "The crystal has an inversion, which with time reversal keeps every level twofold, so no band's spins are split.", "Coordinates of k are in the reciprocal axes of the conventional cell."], "caution": "The crystal's structure or ground state is in some doubt; see the notes after the results.", "values": {"r²SCAN_gap_without_the_coupling_eV": 0.98, "r²SCAN_gap_with_the_coupling_eV": 0.94, "valence_top_at": "near k = (0, 0.21, 0.85)", "conduction_bottom_at": "zone-boundary point k = (0.5, 0, 0.5)", "valence_spin_splitting_meV": 0, "valence_spin_splitting_coefficient_α_eV_Å": 0, "conduction_spin_splitting_meV": 0, "conduction_spin_splitting_coefficient_α_eV_Å": 0}, "structure": {"cell": {"a": 3.605, "c": 21.499}, "sites": [["Au", "3a", 0, 0, 0], ["Ga", "3b", 0, 0, 0.5], ["S", "6c", 0, 0, 0.1065]], "relaxed_in": "r²SCAN", "starting_structure": "a calculated one from the Alexandria database"}, "ground_state": {"method": "r²SCAN", "program": "dft", "energy_above_hull_meV_per_atom": 55, "magnetic_order": "none"}, "notes_on_the_results": {"notes": ["Without the coupling, neither edge is a threefold level that lies clear of the other bands, so no split-off energy is given.", "The remaining notes are on the crystal's structure and ground state.", "Another structure of this formula, one built by analogy with a form of AgGaS₂, in space group Cc, lies 21 meV per atom below the crystal.", "At its size, the gap in r²SCAN is typically 20 to 40% too narrow, by our tests, and can be under half the real one."]}, "run_times": {"this_property": ["r²SCAN+SOC single point with band energies (4 atoms, 196 k-points, with a search for the band edges over many further k-points): 12 s on 16 vCPUs (Intel Xeon)."]}}